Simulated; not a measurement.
{"reaction": "Ti(OMe)4 + NH3 → Ti(NH2)(OMe)3 + MeOH", "what": "Exchange of OMe in tetramethoxotitanium with NH3, in the gas", "ligands": {"OMe": "methoxo", "NH2": "amido"}, "about": "Each species is calculated as one uncharged molecule in vacuum, in its lowest form found, whatever its form in a real solid, liquid or vapour. Molecules are chosen to fill series, and some have never been made.", "series": ["Exchange of OMe in M(OMe)4 with NH3, in the gas", "Exchange of X in Ti(OMe)3X with NH3, in the gas", "Exchange of X in TiX4 with NH3, in the gas", "Exchange of OMe in Ti(OMe)3Z with NH3, in the gas", "Exchange of OMe in Ti(OMe)4 with a co-reactant, in the gas"], "method": {"program": "Our DFT code, in Gaussian basis sets, with all electrons and scalar relativity (X2C).", "structures": "Shapes, conformers and spins were searched with the learned potential OrbMol-v2. The lowest few of each spin were then relaxed in PBE0-D3(BJ), which also gave the harmonic vibrations. That used x2c-TZVPPall on C and H, and the energies' basis on other atoms.", "energies": "Single points on those structures, each with a search for lower electronic states, in x2c-TZVPPall (quadruple zeta from K on) with added diffuse functions, and with no counterpoise correction. Open shells are unrestricted, and so is a singlet where that lowers it. Each species has the spin that is lowest in ωB97M-V, which is the main method. ωB97M(2) is a double hybrid.", "CCSD(T)": "On restricted Hartree–Fock orbitals, in x2c-TZVPPall, plus MP2's change on going to x2c-QZVPPall with added diffuse functions. Hf to Hg instead have cc-pwCVTZ-PP and cc-pwCVQZ-PP, with core potentials. The valence is correlated, with any shells just under it, and the rest is frozen. It isn't extrapolated to a complete basis.", "ωB97M-V in PySCF": "A repeat in a second code, PySCF, on the same structures, in def2-TZVPPD, which has core potentials beyond Kr and otherwise no relativity.", "thermal_terms": "An ideal gas at 1 bar, of rigid rotors with PBE0-D3(BJ)'s unscaled harmonic vibrations. The entropy of modes under about 100 cm⁻¹ is damped by Grimme's formula. Only one conformer counts, so entropies and free energies of floppy molecules are rough. All the methods share these terms, and the spin–orbit shift.", "charges_and_bond_orders": "Intrinsic charges and spin populations come from our DFT code's own form of intrinsic atomic orbitals, and bond orders are Wiberg–Mayer indices in similar orbitals.", "spin_orbit_coupling": "Only degenerate radicals' first-order lowering is counted, from their PBE0 orbitals, or for a free atom from our DFT code's built-in PBE atom."}, "check_against_measurements": "This reaction counts as unchecked, as the check had too few cases like it. On 30 measured exchange enthalpies (nearly all the mean, per ligand, of replacing all of a centre's halides, methyls or hydrides with HF or water), ωB97M-V is off by a mean of 5 kJ/mol (11%), and passes the marks that were set beforehand.", "check_of_the_search": "Of 139 random reactions that were searched again, with 2.5 times the effort and other random starts, 0 of 263 species and 2 of 32 saddles came out over 4 kJ/mol lower. The largest fall in a barrier was 41 kJ/mol (13%). The reaction enthalpies moved by a mean of 0.1 kJ/mol (0.04%). That leaves out 1 whose repeat hadn't ended.", "products_less_reactants": {"enthalpy_at_298_K_kJ_per_mol": {"ωB97M-V": 64.4, "PBE0-D3(BJ)": 65.1, "r²SCAN-D4": 70.5, "ωB97M(2)": 68.1, "CCSD(T)": 65.8, "ωB97M-V in PySCF": 63.6}, "agreement": "The 6 values agree on its sign. They span 7 kJ/mol, or 11% of ωB97M-V's.", "its_parts_kJ_per_mol": {"ωB97M-V electronic energy": 66.4, "spin–orbit shift": 0.0, "PBE0-D3(BJ) zero-point energy": 0.7, "heating to 298 K": -2.7}, "PBE0-D3(BJ)_entropy_at_298_K_J_per_mol_K": 17, "ωB97M-V_Gibbs_energy_at_1_bar_kJ_per_mol": {"298 K": 59, "500 K": 53, "700 K": 46}, "D3(BJ)_dispersion's_part_of_PBE0's_value_kJ_per_mol": 1.4}, "barrier": {"path": "One step, in the reactant's spin, in which one molecule of the co-reactant binds to the centre, and passes a hydrogen to the leaving ligand's donor atom. No other mechanism was searched, and one may be faster. Any complex of the two reactants isn't calculated here. Where a Lewis acid meets a base such as NH3 or H2O, the barrier from their complex can be higher by 100 kJ/mol or more.", "search": "It's the lowest found in 40 tries with the learned potential OrbMol-v2, refined in PBE0-D3(BJ). Only the potential's own saddle, which lies close by, was followed downhill to both sides.", "check_against_measurements": "This kind of step is unchecked, as the check had no such case. A check on 9 measured activation energies (of β-hydride elimination from alkyls of B, Al and Ga, and of the decay of SiH4, Si2H6 and GeH4) missed its marks, as only 5 gave a saddle in PBE0. With ωB97M-V added for such saddles, 9 of the same cases give one, and ωB97M-V is off by a mean of 10 kJ/mol (6.3%), and most on Si2H6, whose saddle lies under its products. Its changes between like molecules are 83% off, and too few are clear for a verdict.", "notes": ["In enthalpy the saddle lies below the separate products, so parting those takes more than this barrier."], "from_the_separate_reactants_to_the_saddle_without_tunnelling": {"enthalpy_at_298_K_kJ_per_mol": {"ωB97M-V": 51.1, "PBE0-D3(BJ)": 45.8, "r²SCAN-D4": 41.7, "ωB97M(2)": 51.0, "CCSD(T)": 46.5, "ωB97M-V in PySCF": 48.8}, "agreement": "The 6 values agree on its sign. They span 9 kJ/mol, or 18% of ωB97M-V's.", "its_parts_kJ_per_mol": {"ωB97M-V electronic energy": 59.0, "spin–orbit shift": 0.0, "PBE0-D3(BJ) zero-point energy": -1.1, "heating to 298 K": -6.9}, "PBE0-D3(BJ)_entropy_at_298_K_J_per_mol_K": -167, "ωB97M-V_Gibbs_energy_at_1_bar_kJ_per_mol": {"298 K": 101, "500 K": 132, "700 K": 162}, "D3(BJ)_dispersion's_part_of_PBE0's_value_kJ_per_mol": -13.9}, "saddle_in_PBE0-D3(BJ)": {"imaginary_wavenumber_cm⁻¹": 861, "breaking": [{"bond": "N–H", "length_Å": 1.341, "order": 0.4}, {"bond": "Ti–O", "length_Å": 2.135, "order": 0.34}], "forming": [{"bond": "O–H", "length_Å": 1.146, "order": 0.45}, {"bond": "Ti–N", "length_Å": 2.108, "order": 0.54}], "moving_hydrogen's_intrinsic_charge_e": 0.34, "centre's_intrinsic_charge_e": 1.52, "atoms_Å": "Ti 0.000 0.000 0.000; C -0.727 -1.263 2.587; O -0.963 -0.562 1.405; H 0.248 -0.999 3.009; H -1.505 -1.019 3.316; H -0.752 -2.343 2.409; C 0.648 -2.050 -2.037; O 0.906 -1.267 -0.912; H 1.492 -1.995 -2.732; H -0.257 -1.717 -2.558; H 0.513 -3.097 -1.748; C -1.757 1.216 -2.208; O -1.267 0.410 -1.195; H -1.455 0.840 -3.191; H -1.384 2.243 -2.106; H -2.851 1.245 -2.174; C 2.947 -0.451 1.117; O 1.715 0.205 1.256; H 2.810 -1.526 1.249; H 3.651 -0.092 1.874; H 3.384 -0.293 0.125; N 0.767 1.964 0.021; H 1.595 1.249 0.798; H 1.116 2.328 -0.856; H 0.197 2.682 0.447"}}, "rates": {"method": "Transition-state theory for this one path, with no tunnelling or recrossing, for a free precursor molecule in 100 Pa of the co-reactant. It's capped where the step or its reverse would outrun the collisions of hard spheres 5 Å across. Where the two bind by over about 90 kJ/mol, most of the precursor can be held as their complex, and reacts more slowly than this. It's the forward rate alone, in the high-pressure limit, so a small molecule at a reactor's pressure can be far slower, and a surface far faster. The rates aren't checked against measurements, and an error of 10 kJ/mol changes one 8-fold at 300 °C. The methods share their entropies, whose error can be tenfold too, and isn't in the spread.", "200 °C": {"log10_of_the_rate_per_s": {"ωB97M-V": -4.1, "PBE0-D3(BJ)": -3.6, "r²SCAN-D4": -3.1, "ωB97M(2)": -4.1, "CCSD(T)": -3.6}, "spread_across_methods_in_powers_of_ten": 1.0, "in_ωB97M-V": {"set_by": "the saddle", "ΔH_kJ_per_mol": 52, "log10_of_the_prefactor_of_exp(−ΔH/RT)_per_s": 1.6}}, "300 °C": {"log10_of_the_rate_per_s": {"ωB97M-V": -3.0, "PBE0-D3(BJ)": -2.5, "r²SCAN-D4": -2.1, "ωB97M(2)": -2.9, "CCSD(T)": -2.5}, "spread_across_methods_in_powers_of_ten": 0.9, "in_ωB97M-V": {"set_by": "the saddle", "ΔH_kJ_per_mol": 53, "log10_of_the_prefactor_of_exp(−ΔH/RT)_per_s": 1.8}}, "400 °C": {"log10_of_the_rate_per_s": {"ωB97M-V": -2.1, "PBE0-D3(BJ)": -1.7, "r²SCAN-D4": -1.4, "ωB97M(2)": -2.1, "CCSD(T)": -1.7}, "spread_across_methods_in_powers_of_ten": 0.7, "in_ωB97M-V": {"set_by": "the saddle", "ΔH_kJ_per_mol": 54, "log10_of_the_prefactor_of_exp(−ΔH/RT)_per_s": 2.1}}}, "species": [{"species": "Ti(OMe)4", "name": "tetramethoxotitanium", "formula": "C4H12O4Ti", "spin": "singlet", "starts_relaxed": {"by the learned potential": 32, "by DFT, until clearly higher": 2}, "in_PBE0-D3(BJ)": {"bonds_to_the_centre": [{"ligand": "OMe", "count": 4, "distances_Å": {"Ti–O": 1.792}, "bond_order": 0.96, "relaxed_force_constant_N_per_m": 346, "ligand's_intrinsic_charge_e": -0.38}], "angles_degrees": {"O–Ti–O": [109, 110]}, "centre's_charge_e": {"intrinsic": 1.51, "Bader": 2.32}, "dipole_moment_D": 0.08, "highest_filled_level_eV": -7.65, "orbital_gap_eV": 7.07, "zero_point_energy_kJ_per_mol": 436.7, "entropy_at_298_K_J_per_mol_K": 522, "strongest_harmonic_infrared_bands_[cm⁻¹,km/mol]": [[644, 595], [1167, 660], [1192, 1171], [3005, 403], [3076, 275]], "atoms_Å": "Ti 0.000 0.000 0.000; C -1.435 -0.094 2.677; O -1.194 -0.239 1.314; H -0.596 0.398 3.181; H -2.335 0.509 2.838; H -1.592 -1.073 3.140; C 0.354 -2.254 -2.008; O 0.362 -1.560 -0.803; H 1.362 -2.606 -2.247; H 0.006 -1.621 -2.831; H -0.305 -3.126 -1.939; C -1.805 1.880 -1.556; O -0.682 1.138 -1.204; H -2.161 1.580 -2.547; H -1.558 2.946 -1.591; H -2.620 1.736 -0.839; C 2.861 0.397 0.924; O 1.514 0.661 0.696; H 3.149 -0.582 0.526; H 3.071 0.407 1.998; H 3.481 1.162 0.447"}}, {"species": "NH3", "name": "ammonia", "formula": "H3N", "smiles": "N", "spin": "singlet"}, {"species": "Ti(NH2)(OMe)3", "name": "amidotrimethoxotitanium", "formula": "C3H11NO3Ti", "spin": "singlet", "starts_relaxed": {"by the learned potential": 32, "by DFT, until clearly higher": 3}, "in_PBE0-D3(BJ)": {"bonds_to_the_centre": [{"ligand": "NH2", "count": 1, "distances_Å": {"Ti–N": 1.893}, "bond_order": 1.03, "relaxed_force_constant_N_per_m": 325, "ligand's_intrinsic_charge_e": -0.36}, {"ligand": "OMe", "count": 3, "distances_Å": {"Ti–O": 1.789}, "bond_order": 0.97, "relaxed_force_constant_N_per_m": 341, "ligand's_intrinsic_charge_e": -0.37}], "angles_degrees": {"N–Ti–O": [109, 110], "O–Ti–O": [108, 114]}, "centre's_charge_e": {"intrinsic": 1.48, "Bader": 2.29}, "dipole_moment_D": 0.88, "highest_filled_level_eV": -7.05, "orbital_gap_eV": 6.4, "zero_point_energy_kJ_per_mol": 392.8, "entropy_at_298_K_J_per_mol_K": 493, "strongest_harmonic_infrared_bands_[cm⁻¹,km/mol]": [[627, 208], [1171, 263], [1194, 960], [3005, 306], [3075, 209]], "atoms_Å": "Ti 0.000 0.000 0.000; N 0.771 -0.791 -1.537; H 0.488 -0.600 -2.487; H 1.424 -1.560 -1.521; C 0.264 -1.419 2.698; O 0.067 -1.178 1.345; H -0.695 -1.523 3.216; H 0.825 -0.603 3.168; H 0.828 -2.347 2.834; C -2.633 1.536 -0.276; O -1.647 0.567 -0.409; H -3.387 1.221 0.454; H -2.208 2.490 0.054; H -3.133 1.695 -1.236; C 2.064 2.224 0.196; O 0.959 1.432 0.487; H 2.593 1.854 -0.689; H 1.752 3.256 0.008; H 2.761 2.228 1.041"}}, {"species": "MeOH", "name": "methanol", "formula": "CH4O", "smiles": "CO", "spin": "singlet"}], "run_times": ["search over shapes, conformers and spins, with the learned potential OrbMol-v2, 4 runs (4 to 21 atoms): 11 to 153 s each on 4 vCPUs (AMD EPYC).", "PBE0-D3(BJ) relaxations and vibrations, in our DFT code, 2 runs (19 to 21 atoms): 201 to 376 s each on 8 vCPUs (AMD EPYC).", "single points in four functionals, with PBE0's charges and bond orders, in our DFT code, 3 runs (19 to 25 atoms): 91 to 241 s each on 8 vCPUs (AMD EPYC).", "PBE0-D3(BJ) relaxations and vibrations, in our DFT code, 2 runs (4 to 6 atoms): 7 to 16 s each on 4 vCPUs (AMD EPYC).", "single points in four functionals, with PBE0's charges and bond orders, in our DFT code, 2 runs (4 to 6 atoms): 15 to 20 s each on 4 vCPUs (AMD EPYC).", "CCSD(T) in a triple-zeta basis, and MP2 in a quadruple-zeta one, in our DFT code (21 atoms): 356 s on 32 vCPUs (AMD EPYC).", "CCSD(T) in a triple-zeta basis, and MP2 in a quadruple-zeta one, in our DFT code, 2 runs (4 to 6 atoms): 3 to 5 s each on 4 vCPUs (AMD EPYC).", "CCSD(T) in a triple-zeta basis, and MP2 in a quadruple-zeta one, in our DFT code (19 atoms): 481 s on 16 vCPUs (AMD EPYC).", "search for the saddle point, with the learned potential OrbMol-v2 (25 atoms): 917 s on 4 vCPUs (AMD EPYC).", "PBE0-D3(BJ) saddle search and vibrations, in our DFT code (25 atoms): 227 s on 8 vCPUs (AMD EPYC).", "CCSD(T) in a triple-zeta basis, and MP2 in a quadruple-zeta one, in our DFT code (25 atoms): 37 s on one H100."]}